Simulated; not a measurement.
{"formula": "HfWO4", "space_group": "Cmmm", "property": "magnetic ground state among collinear orders", "method": {"name": "r²SCAN+U (U = 3 eV on W)", "program": "dft", "known_error": "On oxides and halides with a U in our tests, it told rightly whether a magnet has a net moment or is an antiferromagnet in 158 of 184, missed measured ordered moments by 0.3 μB on average, and gave an order to 10 of 11 that really have none. Its competing phases and elements may have used one too. Put on one zero, their energies agreed within 0.13 meV per atom in nine of ten, but about one magnetic run in fifty ended in another state."}, "notes": ["The moments are spins alone, and a site's is that within a sphere whose radius is about 0.4 of its atom's shortest bond. That holds only a third to three quarters of a 4d or 5d ion's spin.", "The values with spin–orbit coupling rest on a further run, with no atom moved and the spins started along c. All the others leave it out.", "The gap in r²SCAN+U may be too narrow, but a U on Mo or W can also open a gap in a crystal that is really a metal.", "The magnetic orders were compared without spin–orbit coupling, which is strong on W, and can change which is lowest."], "caution": "Some of these results are doubtful; see the notes after them.", "structure": {"cell": {"a": 6.707, "b": 6.792, "c": 3.211}, "sites": [["Hf", "2a", 0, 0, 0], ["W", "2c", 0.5, 0, 0.5], ["O", "4h", 0.1996, 0, 0.5], ["O", "4i", 0, 0.3049, 0]], "relaxed_in": "r²SCAN+U (U = 3 eV on W)", "starting_structure": "a calculated one from the Alexandria database"}, "values": {"magnetic_order": "antiferromagnetic", "kind_of_order_is_decided_in_this_method": true, "net_moment_μB_per_formula_unit": 0.0, "site_moments_μB": {"W": [0.95, -0.95]}, "with_spin_orbit": {"sizes_of_spin_moments_μB": {"W": 0.92}}, "without_it_on_the_same_k_points": {"sizes_of_spin_moments_μB": {"W": 0.95}}, "list_of_orders": [{"order": "the ground state's order (spins opposed in all of the W–W pairs at 3.24 Å and all at 4.75 Å)", "energy_meV_per_magnetic_atom": -9.5}, {"order": "spins opposed in all of the W–W pairs at 3.24 Å and none at 4.75 Å", "energy_meV_per_magnetic_atom": -7.6}, {"order": "spins opposed in half of the W–W pairs at 3.24 Å and all at 4.75 Å", "energy_meV_per_magnetic_atom": -6.4}, {"order": "spins opposed in half of the W–W pairs at 3.24 Å and none at 4.75 Å", "energy_meV_per_magnetic_atom": -6.1}, {"order": "parallel spins", "energy_meV_per_magnetic_atom": 0}]}, "ground_state": {"method": "r²SCAN+U", "program": "dft", "energy_above_hull_meV_per_atom": 67}, "notes_on_the_results": {"notes": ["By their coarse meshes of k-points, the list's energies can be several meV off.", "One compound that might be among its lowest competing phases, W₈O₂₁ (from the Materials Project, space group Pbam, with 116 atoms in its primitive cell), went uncalculated, so the energy above the hull may be too low.", "Spins are opposed in all of the W–W pairs at 3.21 Å.", "This is the lowest state found from ten collinear starts. The list's distances and energies, per W, are from rougher runs with fewer k-points, on the structure relaxed from parallel spins. With the two compared states relaxed and with the full k-points, this state lies 15.4 meV per W below parallel spins. The list leaves out further states, from −4.9 up.", "The electrons with a U may settle in several states, and this is the lowest that a search found in this cell. A run that starts from free atoms' orbitals, with high parallel spins, ends instead in another insulating state. Before DFT's relaxation, which may have begun from a structure that a learned potential had relaxed, that lies 4 meV per atom above the lowest state that a search of the orbitals finds.", "A U works against bonds between atoms of Mo or W, and favours moments in their place: in our tests with r²SCAN, it removed the pairs of MoO₂'s measured structure, and took the real La₂Mo₂O₇ from 9 to 67 meV per atom above the hull. Here such atoms have moments and lie near enough to bond, so those moments, the structure and any gap may be false, and the crystal may seem more stable than it is."]}}